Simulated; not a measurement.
{"formula": "PtTe", "space_group": "R-3m", "property": "relaxed structure and ground state", "method": {"name": "revPBE+D3", "program": "dft", "in_general": "The crystal is relaxed with density functional theory in a plane-wave PAW code, using revPBE+D3, with spin. That is revPBE, a GGA functional, with the D3(BJ) correction for dispersion forces. DFT starts from a learned potential's guess (PET-MAD or PET-OMat) where that lies near the starting structure, and from the starting structure too where the guess goes far. A few collinear magnetic orders are tried wherever a moment survives, and the relaxation keeps the starting symmetry unless such an order lowers it. All this is at 0 K, for perfectly ordered crystals, without zero-point energy, spin–orbit coupling or a Hubbard U."}, "structure": {"cell": {"a": 3.95, "c": 19.263}, "sites": [["Pt", "6c", 0, 0, 0.1286], ["Te", "6c", 0, 0, 0.3973]], "relaxed_in": "revPBE+D3", "starting_structure": "a measured one from the Crystallography Open Database", "before_relaxation": {"space_group": "R-3m", "cell": {"a": 3.963, "c": 19.98}, "sites": [["Pt", "6c", 0, 0, 0.13], ["Te", "6c", 0, 0, 0.402]]}}, "values": {"volume_Å3_per_atom": 21.69, "density_g_per_cm3": 12.35, "formation_energy_eV_per_atom": -0.284, "band_gap_eV": 0.0, "magnetic_order": "none"}, "measured": ["Measured at an unlisted temperature: a = 3.963 Å and c = 19.980 Å (Zeitschrift für Kristallographie 193, 217, 1990; COD 8104022). The relaxed volume is 4.2% smaller. In the measured cell, the relaxed fractional coordinates put every atom within 0.10 Å of its measured place."], "notes_on_the_results": {"notes": ["Relaxed PtTe: space group R-3m, 4 atoms in the primitive cell, 21.69 Å³ per atom, 12.35 g/cm³", "Neighbours: Pt has 3 Te at 2.60 Å and 3 Pt at 2.71 Å. Te has 3 Pt at 2.60 Å.", "The strongest bonds, judged by their lengths, form layers, and the shortest contact between those is Te–Te at 3.36 Å.", "Formation energy: −0.284 eV per atom, from fcc Pt (space group Fm-3m) and trigonal Te (space group P3_121).", "Magnetism: no moments. No lower state came from starting with parallel or opposed spins.", "Band gap (revPBE+D3): none, so it is a metal. The density of states at the Fermi level, averaged over about 0.1 eV, is 0.49 per eV per atom."]}, "run_times": {"this_calculation": ["revPBE+D3 single point, 10 runs: from 3 s (4 atoms, 108 k-points, spin-polarised) to 9 s (8 atoms, 196 k-points, spin-polarised, light settings) on 4 vCPUs (AMD EPYC), summing to 62 s.", "revPBE+D3 relaxation, 2 runs (4 atoms, 500 k-points): 5 s (2 steps) and 8 s (8 steps) on 4 vCPUs (AMD EPYC).", "revPBE+D3 relaxation (4 atoms, 2,916 k-points, 6 steps): 10 s on 16 vCPUs (AMD EPYC).", "revPBE+D3 single point with band energies (4 atoms, 500 k-points, bands at 266 k-points): 16 s on 4 vCPUs (AMD EPYC).", "s-dftd3, D3 dispersion energies at several volumes (4 atoms): 1 s on 4 vCPUs (AMD EPYC).", "Together these used 8.8 vCPU-minutes."]}}